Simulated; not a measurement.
{"formula": "Sr3AlV2O9", "space_group": "P-3m1", "property": "plasma frequency and Fermi velocity", "method": {"name": "r²SCAN+U (U = 1 eV on V)", "program": "The DFT code and BoltzTraP2 26.3.1", "known_error": "In our tests on 28 metals, its plasma frequencies missed the measured ones by 13% in the median and were mostly too high, most of all in the magnets Fe and FeSn, at 1.7 and 2.6 times the measured."}, "notes": ["BoltzTraP2 interpolated the bands from 394 irreducible k-points. The sums over the Fermi surface are at 300 K, without spin–orbit coupling. The plasma frequency is Drude's, unscreened. All electrons are taken to have one mean free path λ, which isn't calculated. Correlations that make electrons heavier are left out.", "These figures depend on the U, and this method can leave a real Mott insulator metallic.", "These are the figures of the magnetic order that is given, and can change much with that order.", "The remaining notes are on the crystal's structure and ground state.", "r²SCAN+U can choose the wrong magnetic order, or give one to a crystal that really has none.", "A U can give moments to a compound with one d electron that really has none, as it does the metal SrVO₃, and VO₂, whose ions really pair."], "caution": "The crystal's structure or ground state is in some doubt; see the notes after the results.", "values": {"plasma_frequency_eV": 1.74, "rms_fermi_velocity_1e5_m_per_s": 2.53, "resistivity_times_mean_free_path_1e-16_ohm_m2": 43.2, "lowest_plasma_frequency_eV": 1.2, "highest_plasma_frequency_eV": 1.96, "resistivity_times_mean_free_path_along_best_axis_1e-16_ohm_m2": 34.3, "resistivity_times_mean_free_path_along_worst_axis_1e-16_ohm_m2": 90.3, "spin_polarisation_of_current_percent": 100}, "structure": {"cell": {"a": 5.385, "c": 6.611}, "sites": [["Sr", "1a", 0, 0, 0], ["Sr", "2d", "1/3", "2/3", 0.3324], ["Al", "1b", 0, 0, 0.5], ["V", "2d", "1/3", "2/3", 0.8253], ["O", "3e", 0.5, 0, 0], ["O", "6i", 0.1671, 0.8329, 0.6671]], "relaxed_in": "r²SCAN+U (U = 1 eV on V)", "starting_structure": "a calculated one from the Alexandria database"}, "ground_state": {"method": "r²SCAN+U", "program": "dft", "energy_above_hull_meV_per_atom": 56, "magnetic_order": "ferromagnetic", "kind_of_order_is_decided_in_this_method": false}, "notes_on_the_results": {"notes": ["The plasma frequency is 1.96 eV in the ab plane and 1.20 along c, with a root mean square of 1.74.", "The resistivity times λ is 34.3 × 10⁻¹⁶ Ω m² in the ab plane and 90.3 along c, with a harmonic mean of 43.2.", "The mean plasma frequency is 1.74 eV for the majority spin and 0.00 eV for the minority spin, which add in squares. In these sums the two spins have 0.20 and 0.00 states per eV and atom. With one relaxation time, the current's spin polarisation is 100%, in favour of the majority spin.", "The remaining notes are on the crystal's structure and ground state.", "The magnetic order is undecided, since the lowest states are too close to rank with confidence.", "The V ions lie on a symmetry axis and, by a rough count from the net moment, may have their d level partly filled, and no run started from a Jahn–Teller distortion that alternates from ion to ion. So r²SCAN+U could have missed a gap that needs such a distortion, or an order of the orbitals or charges.", "The ground state's Fermi level lies about 0.5 eV above a gap of about 1.0 eV, with 1 electron between them for every 15 atoms.", "The crystal comes out as a metal with its U, which suits insulators: a U favours moments, and an order of charges or orbitals that would open a gap can be missed."]}, "run_times": {"this_property": ["r²SCAN+U single point with band energies, 5 runs (15 atoms, 1,152 k-points, spin-polarised): from 23 s (bands at 60 k-points) to 34 s (bands at 394 k-points) on 16 vCPUs, summing to 2.4 min.", "BoltzTraP2, band interpolation and Boltzmann transport, 3 runs (15 atoms, 3 bands): from 3 s (394 irreducible k-points) to 4 s (131 irreducible k-points) on 4 vCPUs, summing to 11 s.", "Together these used 39 vCPU-minutes."]}}